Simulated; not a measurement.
{"formula": "TeO2", "space_group": "Pmc2_1", "property": "refractive index and optical absorption", "method": {"name": "r²SCAN+rVV10 by independent particles, moved to HSE06's gap, without excitons, local fields, phonons or spin–orbit coupling", "program": "dft", "known_error": "In our tests on 54 crystals with direct gaps over 1.2 eV, it missed the refractive index measured below the gap by 3% on average, while Abbe numbers were about a quarter too high, and absorption near the edge was often only half the measured."}, "notes": ["Local fields would lower the index and the absorption most for light polarised perpendicular to its chains. If p, d or f levels of Te form a band edge, spin–orbit coupling mixes them, which can shrink the spread between polarisations.", "Coordinates of k are in the reciprocal axes of the conventional cell.", "The remaining notes are on the crystal's structure and ground state.", "The gap in r²SCAN+rVV10 is typically 20 to 30% too narrow, by our tests."], "values": {"refractive_index_at_long_wavelengths": 2.17, "electronic_permittivity": 4.69, "refractive_index_at_589_nm": 2.24, "refractive_index_at_589_nm_by_polarisation": {"along a": 2.31, "along b": 2.23, "along c": 2.16}, "birefringence_at_long_wavelengths": 0.131, "birefringence_at_589_nm": 0.154, "abbe_number": 23, "onset_of_direct_absorption_at_1_per_μm_eV": 4.34, "onset_above_band_gap_eV": 0.03, "onset_of_direct_absorption_at_10_per_μm_eV": 4.79, "direct_absorption_at_589_nm_per_μm": 0, "efficiency_of_an_ideal_solar_cell_0.5_μm_thick_by_direct_absorption_percent": 0.0}, "measured": ["Measured on TeO2 (alpha, tetragonal paratellurite, P41212): electronic permittivity 5.38 (single crystal, along c, 300 K, FT-IR reflectance).", "Measured on TeO2 (phase not stated): refractive index 2.26 (single crystal, at 630 nm, anomalous Bragg diffraction geometry).", "Measured on TeO2 (P41212): refractive index 2.26 (in the basal plane).", "Measured on TeO2 (paratellurite, P41212): refractive index 2.4602 (at 532.1 nm, along c, 298 K).", "Measured on TeO2 (phase not stated): refractive index 2.26 (at 633 nm, circularly polarised light).", "Measured on TeO2 (tetragonal, P41212): refractive index 2.4119 (single crystal, at 632.8 nm, along c, 293 K).", "Measured on TeO2 (P41212): refractive index 2.27 (at 633 nm, in the basal plane, 298 K).", "Measured on TeO2 (tetragonal, P41212): refractive index 2.352 (at 1000 nm, along c).", "Measured on TeO2 (tellurite, Pbca): size of the birefringence 0.35 (single crystal, at 671 nm)."], "structure": {"cell": {"a": 5.342, "b": 4.349, "c": 7.773}, "sites": [["Te", "2a", 0, 0.1172, 0], ["Te", "2b", 0.5, 0.2818, 0.3622], ["O", "2a", 0, 0.2174, 0.2323], ["O", "2b", 0.5, 0.3068, 0.921], ["O", "4c", 0.2494, 0.2017, 0.5375]], "relaxed_in": "r²SCAN+rVV10", "starting_structure": "a calculated one from the Alexandria database"}, "ground_state": {"method": "r²SCAN+rVV10", "program": "dft", "energy_above_hull_meV_per_atom": 41, "magnetic_order": "none"}, "notes_on_the_results": {"notes": ["Every transition is moved up by 0.81 eV, which makes the least direct gap 4.32 eV, as in HSE06. That is also its band gap, to within 0.02 eV.", "The transition across r²SCAN+rVV10's least direct gap, at the zone-boundary point k = (0.5, 0, 0), is allowed: its Kane energy 2|p|²/m is 1.76 eV, as a mean over polarisations (5.3 along a, 0.00 along b and 0.00 along c).", "Some polarisation reaches 1 per μm at 4.32 eV, and at 4.75 eV all of them do, a spread of 0.42 eV. By axis, it is first reached at 4.32 eV along a, 4.60 eV along b and 4.75 eV along c.", "Up to 11 eV, the mean ε₂, smoothed, has a peak of 8.0 at 6.8 eV.", "The onsets share the error of HSE06's gap. In our tests on crystals other than halides to which it gave 4 to 6 eV, HSE06 missed 14 measured band gaps by 0.4 eV on average, nearly always too narrow, and 28 edges of absorption by as much, either way.", "The remaining notes are on the crystal's structure and ground state.", "The crystal lies 41 meV per atom above another structure of this formula, a measured one (COD 1530871) in space group P4_32_12, whose strongest bonds, judged by their lengths, form a three-dimensional network."]}, "run_times": {"this_property": ["HSE06 single point with band energies (12 atoms, 32 k-points, bands at 3 k-points): 20 s on 16 vCPUs (AMD EPYC).", "r²SCAN+rVV10 single point with independent-particle optics, 2 runs (12 atoms, 90 k-points): 21 s (1 k-point for the optics, 22 empty bands) and 3.5 min (39 empty bands) on 4 vCPUs (AMD EPYC).", "Together these used 21 vCPU-minutes."]}}